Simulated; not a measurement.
{"formula": "LaFeN3", "space_group": "P-1", "property": "electronic permittivity and Born charges", "method": {"name": "HSE06 perturbation theory, with the ions held, on the structure from r²SCAN, in its magnetic order", "program": "dft", "known_error": "In our tests of HSE06 on 15 magnetic insulators, beside four in which it gave no value or didn't finish, the electronic permittivity was typically 6% from the measured one, and no crystal's mean error was much over 10%, except in two compounds of Eu, whose values were 20 and 51% too high."}, "notes": ["HSE06, or a U, can also open a gap in a crystal that is really a metal, and an insulator's response then doesn't apply to it.", "The indices and the reflectance, at normal incidence, hold well below the gap and above the vibrations, and the polarisability is by Clausius and Mossotti's relation. A single permittivity is a mean over directions, and the single index and the reflectance follow from the mean electronic permittivity. The principal indices are listed lowest first, and the birefringence is their spread.", "Tensors have x along a and y in the plane of a and b, and a Born tensor is that of the atom at its site's listed position, with a row for each direction of the field. An element's sites are numbered in the structure's order.", "The structure's stability wasn't tested in HSE06.", "The remaining notes are on the crystal's structure and ground state.", "r²SCAN can give a metal moments that are too large, or that the real one lacks, and can choose the wrong order."], "caution": "Some of these results are doubtful; see the notes after them.", "values": {"electronic_permittivity": 16.9, "refractive_index": 4.11, "principal_refractive_indices": [2.951, 3.35, 5.547], "birefringence": 2.596, "reflectance_below_the_gap": 0.37, "electronic_polarisability_Å3_per_formula_unit": 13.3, "electronic_permittivity_tensor": [[27.8, -0.21, -7.2], [-0.21, 9.45, -1.15], [-7.2, -1.15, 13.4]], "born_charges_e": [{"site": "La", "mean": 4.64, "tensor": [[4.54, -0.58, -0.07], [-0.14, 4.75, 0.06], [0.23, 0.26, 4.63]]}, {"site": "Fe", "mean": 0.34, "tensor": [[-0.59, -0.55, -0.42], [0.09, 0.77, -0.07], [-0.35, 0.25, 0.85]]}, {"site": "N1", "mean": 0.8, "tensor": [[3.78, 0.19, -2.31], [-0.13, -0.91, 0.02], [-2.81, -0.11, -0.48]]}, {"site": "N2", "mean": -2.86, "tensor": [[-5.34, 0.34, 1.5], [0.04, -1.4, -0.12], [2.42, -0.23, -1.84]]}, {"site": "N3", "mean": -2.92, "tensor": [[-2.39, 0.6, 1.3], [0.14, -3.22, 0.11], [0.51, -0.16, -3.16]]}]}, "structure": {"cell": {"a": 4.065, "b": 5.432, "c": 6.404, "alpha": 72.73, "beta": 82.2, "gamma": 79.83}, "sites": [["La", "2i", 0.2243, 0.1717, 0.2332], ["Fe", "2i", 0.3606, 0.3914, 0.6682], ["N", "2i", 0.0026, 0.2925, 0.8445], ["N", "2i", 0.3, 0.7291, 0.0871], ["N", "2i", 0.3612, 0.7465, 0.5422]], "relaxed_in": "r²SCAN", "starting_structure": "a guess, made by putting other elements into another crystal's structure, and relaxing or resizing it with learned potentials"}, "ground_state": {"method": "r²SCAN", "program": "dft", "energy_above_hull_meV_per_atom": 150, "magnetic_order": "antiferromagnetic"}, "notes_on_the_results": {"notes": ["The crystal has no gap in r²SCAN, and a separate run found one of 0.54 eV in HSE06.", "Where the gap without exact exchange is narrow or closed, as it is here, HSE06's electronic permittivity can be far off.", "The remaining notes are on the crystal's structure and ground state.", "The crystal's relaxation began in space group C2/m with 10 atoms in the primitive cell, and didn't keep that symmetry.", "The pattern of the opposed spins is in doubt, since the order that was lowest in rougher runs seems to lack a change of structure by which the ground state gained.", "Against the structure on which the magnetic orders were first compared, the lowest one's relaxation strains the crystal by up to 13.3% and shifts atoms by up to 0.45 Å.", "The ground state's bands, in r²SCAN, touch or overlap only slightly, and that functional can close a real gap."]}, "run_times": {"this_property": ["HSE06 single point (20 atoms, 36 k-points, spin-polarised): 26 s on 16 vCPUs (AMD EPYC).", "HSE06 DFPT permittivity and Born charges with their ground state (20 atoms, 36 k-points, further k-points of its own for the field's response, spin-polarised): 52 min on 32 vCPUs (Intel Xeon).", "Together these used 28 vCPU-hours."]}}